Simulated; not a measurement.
{"formula": "InN", "space_group": "P6_3mc", "property": "the elastic constants, and the bulk, shear and Young's moduli", "method": {"name": "small strains, starting from the crystal as relaxed in BLYP", "program": "our DFT code", "run_in": "BLYP", "as_run": ["Our DFT code strained the relaxed crystal, in BLYP."], "in_general": "The cell is strained slightly along each independent direction, its atoms are relaxed, and the elastic constants are read from the stresses, in the ground state's own method and magnetic order. The moduli are Hill's means for a dense polycrystal at 0 K. They say how a perfect crystal gives at first, and nothing of when it yields or breaks. Our DFT code, VASP or ABINIT gives the forces and stresses, and our own scripts fit the constants to them. Outside our DFT code they also relax the atoms, and they correct VASP's stress for its cutoff."}, "notes": ["Our DFT code strained the relaxed crystal, in BLYP."], "structure": {"cell": {"a": 3.625, "c": 5.877}, "sites": [["In", "2b", "1/3", "2/3", 0], ["N", "2b", "1/3", "2/3", 0.378]], "relaxed_in": "BLYP", "starting_structure": "a measured one from the Crystallography Open Database"}, "values": {"bulk_modulus_in_GPa": 107, "shear_modulus_in_GPa": 54, "Young's_modulus_in_GPa": 139}, "notes_on_the_results": {"notes": ["Elastic constants in GPa (atoms relaxed under strains of about 2%, x along a and y in the plane of a and b): C₁₁ = 187, C₁₂ = 77.3, C₁₃ = 60.8, C₃₃ = 195, C₄₄ = 47.7.", "A polycrystal, by Hill's mean: bulk modulus 107 GPa, shear modulus 54.3 GPa, Young's modulus 139 GPa, Poisson's ratio 0.28."]}, "run_times": {"this_calculation": ["Our DFT code, BLYP relaxation in a fixed cell for the elastic constants, 4 runs (4 atoms, 5,200 k-points): from 7 s to 35 s (both of those: 4 steps) on 16 vCPUs (Intel Xeon), summing to 91 s."]}}